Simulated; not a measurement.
{"formula": "C6H16BrN", "space_group": "P2_1", "property": "effective masses", "method": {"name": "r²SCAN+rVV10 without spin–orbit coupling or phonons, as the bare bands' conductivity masses, averaged over each edge's carriers at 300 K", "program": "The DFT code and BoltzTraP2 26.3.1"}, "notes": ["A carrier's mass is the harmonic mean over directions.", "The distance to the next band is the least at one k-point, among the states within 0.1 eV of the edge.", "Coordinates of k are in the reciprocal axes of the conventional cell.", "The remaining notes are on the crystal's structure and ground state.", "In a crystal of molecules, the gap in r²SCAN+rVV10 was typically 35 to 45% narrower than by G₀W₀ in our tests."], "caution": "Some of these results are doubtful; see the notes after them.", "values": {"electron_mass_mₑ": 0.96, "electron_masses_by_direction_mₑ": {"along [101]": 0.81, "along b": 0.99, "at 2° from [10−1]": 1.1}, "electron_density_of_states_mass_mₑ": 0.95, "effective_density_of_conduction_states_at_300_K_per_cm3": 2.3e+19, "conduction_bottom_at": "Γ", "distance_to_the_next_conduction_band_eV": 0.9, "hole_mass_mₑ": 12, "hole_masses_by_direction_mₑ": {"along b": 9.3, "at 9° from [10−1]": 12, "at 10° from [101]": 15}, "hole_density_of_states_mass_mₑ": 20, "effective_density_of_valence_states_at_300_K_per_cm3": 2.2e+21, "valence_top_at": "near k = (0.32, 0.44, −0.05)", "distance_to_the_next_valence_band_eV": 0.0}, "structure": {"cell": {"a": 7.638, "b": 7.928, "c": 7.741, "beta": 116.28}, "sites": [["C", "2a", 0.0908, 0, 0.3418], ["C", "2a", 0.1093, 0.4412, 0.8043], ["C", "2a", 0.2607, 0.4559, 0.7284], ["C", "2a", 0.364, 0.5191, 0.147], ["C", "2a", 0.3845, 0.639, 0.3077], ["C", "2a", 0.3878, 0.3366, 0.2114], ["H", "2a", 0.0825, 0.1289, 0.388], ["H", "2a", 0.0615, 0.527, 0.0326], ["H", "2a", 0.1013, 0.3111, 0.8471], ["H", "2a", 0.1422, 0.9196, 0.4691], ["H", "2a", 0.1564, 0.6739, 0.9422], ["H", "2a", 0.1954, 0.9963, 0.2811], ["H", "2a", 0.2095, 0.3859, 0.5934], ["H", "2a", 0.2785, 0.5878, 0.6982], ["H", "2a", 0.2769, 0.6096, 0.3607], ["H", "2a", 0.2751, 0.3023, 0.2559], ["H", "2a", 0.3806, 0.2488, 0.1], ["H", "2a", 0.3652, 0.7698, 0.2587], ["H", "2a", 0.4029, 0.4062, 0.8288], ["H", "2a", 0.4709, 0.5509, 0.0942], ["H", "2a", 0.4698, 0.8223, 0.6652], ["H", "2a", 0.4699, 0.1259, 0.5734], ["N", "2a", 0.1658, 0.5473, 0.9822], ["Br", "2a", 0.1554, 0.9467, 0.8577]], "relaxed_in": "r²SCAN+rVV10", "starting_structure": "a measured one from the Crystallography Open Database"}, "ground_state": {"method": "r²SCAN+rVV10", "program": "dft", "energy_above_hull_meV_per_atom": 50, "magnetic_order": "none"}, "notes_on_the_results": {"notes": ["The remaining notes are on the crystal's structure and ground state.", "Its volume ends 6% smaller than in the measured structure from which it began. The calculation leaves out thermal and zero-point expansion."], "on_the_method": {"known_error": "We have no test on crystals of molecules or on bands as narrow as its holes', whose masses depend strongly on the functional, and whose real carriers often hop as small polarons."}}, "run_times": {"this_property": ["r²SCAN+rVV10 single point with band energies, 6 runs (48 atoms, 3×3×3 k-mesh): from 7 s (bands at 1 k-point) to 54 s (bands at 320 k-points) on 16 vCPUs (AMD EPYC), summing to 3.1 min.", "BoltzTraP2, band interpolation and Boltzmann transport (48 atoms, 7 bands, 548 irreducible k-points): 6 s on 4 vCPUs (AMD EPYC).", "Together these used 50 vCPU-minutes."]}}